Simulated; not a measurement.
{"formula": "Sc2FeRu5B2", "space_group": "P4/mbm", "property": "relaxed structure and formation energy", "method": {"name": "r²SCAN", "program": "dft", "known_error": "On magnetic metals in our tests, it missed measured formation enthalpies by 0.08 eV per atom and volumes by 2% on average. Its competing phases and elements may have used any of our builds. Put on one zero, their energies agreed within 0.13 meV per atom in nine of ten, but about one magnetic run in fifty ended in another state."}, "notes": ["A learned potential took the relaxation's first steps, and DFT finished it. No distortion of lower symmetry was looked for, except any that an order of spins or orbitals brings, so the crystal may be unstable against one.", "The hull is built from a list of measured and predicted phases of these elements, in the same method. Most of those were relaxed by a learned potential and then loosely by DFT, which in a few left the potential's cell as it was.", "In our tests the cohesive energies of 22 transition metals missed by 0.4 eV per atom on average, and a compound carries its elements' errors in proportion.", "The states at the Fermi level are averaged over about 0.1 eV.", "A label such as Ru1 counts that element's sites, in the structure's order.", "Our list of phases has no other structure of this formula, so none was compared.", "r²SCAN puts the magnetic metals Cr, Fe and Co too low in energy beside many of their compounds, so one that has been made can seem unstable, most of all where that element is among its competing phases. In our tests, the formation energies of CoSb, Co₂P, Zr₂Co, HfCo₂, FeGe, FeSi and Cr₃Si lay about 0.1 to 0.2 eV per atom above measured ones, but those of Pt's alloys with Cr or Fe (CrPt₃, FePt, FePt₃ and Fe₃Pt) lay about as far below.", "r²SCAN can give a metal moments that are too large, or that the real one lacks, and can choose the wrong order."], "caution": "Some of these results are doubtful; see the notes after them.", "structure": {"cell": {"a": 9.271, "c": 3.001}, "sites": [["Sc", "4g", 0.1744, 0.6744, 0], ["Fe", "2a", 0, 0, 0], ["Ru", "2c", 0, 0.5, 0.5], ["Ru", "8j", 0.0708, 0.2125, 0.5], ["B", "4g", 0.3755, 0.8755, 0]], "relaxed_in": "r²SCAN", "before_relaxation": {"source": "a calculated one from the Alexandria database", "space_group": "P4/mbm", "cell": {"a": 9.327, "c": 3.017}, "sites": [["Sc", "4g", 0.1747, 0.6747, 0], ["Fe", "2a", 0, 0, 0], ["Ru", "2c", 0, 0.5, 0.5], ["Ru", "8j", 0.0708, 0.212, 0.5], ["B", "4g", 0.3755, 0.8755, 0]]}}, "values": {"formation_energy_eV_per_atom": -0.51, "energy_above_hull_meV_per_atom": 0, "cohesive_energy_eV_per_atom": 6.17, "band_gap_eV": 0.0, "states_at_fermi_level_per_eV_per_atom": 0.68, "unenhanced_sommerfeld_coefficient_mJ_per_K2_per_mol_of_atoms": 1.6, "density_g_per_cm3": 8.66, "volume_Å3_per_atom": 12.9, "magnetic_order": "antiferromagnetic", "kind_of_order_is_decided_in_this_method": true, "net_moment_μB_per_formula_unit": 0.0, "dimensions_of_bonding": 3, "is_polar": false, "nearest_neighbours_Å": {"Ru–B": 2.19, "Fe–Ru": 2.56, "Sc–B": 2.64}, "neighbours": {"Sc": "3 B (1 at 2.64 and 2 at 2.81 Å), 10 Ru (2 at 2.74, 4 at 2.82 and 4 at 2.92 Å) and 2 Sc at 3.00 Å", "Fe": "8 Ru at 2.56 Å [cube]", "Ru1": "4 B at 2.22 Å, 4 Sc at 2.74 Å and 6 Ru (4 at 2.75 and 2 at 3.00 Å)", "Ru2": "2 B at 2.19 Å (87° apart), 2 Fe at 2.56 Å, 6 Ru at 2.75 to 3.00 Å and 4 Sc (2 at 2.82 and 2 at 2.92 Å)", "B": "6 Ru (4 at 2.19 and 2 at 2.22 Å) and 3 Sc (1 at 2.64 and 2 at 2.81 Å)"}, "shortest_distances_of_other_pairs_Å": {"Fe–Fe": 3.0, "Sc–Fe": 3.42}, "lowest_mixture_of_other_formulas": [{"formula": "Sc2Ru5B4", "space_group": "Pbam", "share_of_atoms": 0.55, "formation_energy_eV_per_atom": -0.683, "structure_is_from": "the Materials Project"}, {"formula": "ScRu2", "space_group": "P6_3/mmc", "share_of_atoms": 0.3, "formation_energy_eV_per_atom": -0.404, "structure_is_from": "the Materials Project"}, {"formula": "Fe", "share_of_atoms": 0.1}, {"formula": "Ru", "share_of_atoms": 0.05}], "energy_above_that_mixture_meV_per_atom": -14}, "notes_on_the_results": {"notes": ["The formation energy is relative to hcp Sc (ferromagnetic in r²SCAN, unlike the real metal; the moments lower that metal by about 40 meV per Sc atom), ferromagnetic bcc Fe, hcp Ru and α-rhombohedral B.", "The relaxed crystal is itself among the listed phases, one from Alexandria.", "A non-collinear magnetic order, of which none was calculated, is likely to be lower."]}, "run_times": {"relaxation_and_ground_state": ["The learned potential PET-OMat, first guess at the structure, which DFT may not use (20 atoms): 9 s on 4 vCPUs (AMD EPYC).", "r²SCAN single point, 2 runs (20 atoms): 17 s (162 k-points, light settings) and 21 s (32 k-points, spin-polarised) on 4 vCPUs (AMD EPYC).", "r²SCAN single point, 16 runs (spin-polarised): from 9 s (20 atoms, 224 k-points, light settings) to 3.1 min (80 atoms, 100 k-points) on 16 vCPUs (AMD EPYC), summing to 12 min.", "r²SCAN relaxation, 4 runs (spin-polarised): from 22 s (20 atoms, 144 k-points, 5 steps) to 2.3 min (80 atoms, 36 k-points, 5 steps) on 16 vCPUs (AMD EPYC), summing to 3.7 min.", "r²SCAN single point with band energies (80 atoms, 100 k-points, bands at 46 k-points, spin-polarised): 5.1 min on 16 vCPUs (AMD EPYC).", "Together these used 5.5 vCPU-hours."]}}